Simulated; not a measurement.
{"formula": "BaPd2InAl", "space_group": "P4/nmm", "property": "plasma frequency and Fermi velocity", "method": {"name": "r²SCAN", "program": "The DFT code and BoltzTraP2 26.3.1", "known_error": "In our tests on 28 metals, its plasma frequencies missed the measured ones by 13% in the median and were mostly too high, most of all in the magnets Fe and FeSn, at 1.7 and 2.6 times the measured."}, "notes": ["BoltzTraP2 interpolated the bands from 105 irreducible k-points. The sums over the Fermi surface are at 300 K, without spin–orbit coupling. The plasma frequency is Drude's, unscreened. All electrons are taken to have one mean free path λ, which isn't calculated. Correlations that make electrons heavier are left out."], "values": {"plasma_frequency_eV": 4.58, "rms_fermi_velocity_1e5_m_per_s": 5.86, "resistivity_times_mean_free_path_1e-16_ohm_m2": 14.5, "lowest_plasma_frequency_eV": 3.22, "highest_plasma_frequency_eV": 5.12, "resistivity_times_mean_free_path_along_best_axis_1e-16_ohm_m2": 11.2, "resistivity_times_mean_free_path_along_worst_axis_1e-16_ohm_m2": 35.4}, "structure": {"origin_choice": 2, "cell": {"a": 4.636, "c": 10.638}, "sites": [["Ba", "2c", 0.25, 0.25, 0.2362], ["Pd", "2a", 0.75, 0.25, 0], ["Pd", "2c", 0.25, 0.25, 0.6496], ["In", "2b", 0.75, 0.25, 0.5], ["Al", "2c", 0.25, 0.25, 0.8966]], "relaxed_in": "r²SCAN", "starting_structure": "a calculated one from the Open Quantum Materials Database"}, "ground_state": {"method": "r²SCAN", "program": "dft", "energy_above_hull_meV_per_atom": 80, "magnetic_order": "none"}, "notes_on_the_results": {"notes": ["The plasma frequency is 5.12 eV in the ab plane and 3.22 along c, with a root mean square of 4.58. On their own k-mesh, these sums have 0.53 states per eV and atom at the Fermi level.", "The resistivity times λ is 11.2 × 10⁻¹⁶ Ω m² in the ab plane and 35.4 along c, with a harmonic mean of 14.5."]}, "run_times": {"this_property": ["r²SCAN single point with band energies (10 atoms, 196 k-points, bands at 40 k-points): 26 s on 4 vCPUs (Intel Xeon).", "r²SCAN single point with band energies, 2 runs (10 atoms, 196 k-points): 9 s (bands at 105 k-points) and 26 s (bands at 320 k-points) on 16 vCPUs.", "BoltzTraP2, band interpolation and Boltzmann transport, 2 runs (10 atoms, 8 bands): 5 s (40 irreducible k-points) and 5 s (105 irreducible k-points) on 4 vCPUs (AMD EPYC).", "Together these used 12 vCPU-minutes."]}}